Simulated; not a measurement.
{"formula": "WRu5Ga4", "space_group": "P4/mmm", "property": "electric field gradients and quadrupole couplings", "method": {"name": "r²SCAN", "program": "dft", "known_error": "In our tests on 74 crystals, 83 quadrupole couplings of various elements lay typically 10% from the measured ones, and within 25% four times in five, though small ones can be far off."}, "notes": ["The gradients are for atoms at rest. Vzz is the tensor's principal value of largest size. A coupling is the size of eQVzz/h, for the isotope's tabulated quadrupole moment Q (Stone, IAEA, INDC(NDS)-0833, 2021). A site's number counts its element's sites in the structure's order.", "Spin–orbit coupling is left out, which can move the gradients at and beside W. In our tests it moved some heavy elements' by next to nothing, and Bi's in Bi₂Se₃ by over half.", "We haven't compared a gradient at W with measurement, so the known error doesn't cover it."], "caution": "Some of these results are doubtful; see the notes after them.", "structure": {"cell": {"a": 3.017, "c": 15.121}, "sites": [["W", "1a", 0, 0, 0], ["Ru", "1d", 0.5, 0.5, 0.5], ["Ru", "2h", 0.5, 0.5, 0.1034], ["Ru", "2h", 0.5, 0.5, 0.3009], ["Ga", "2g", 0, 0, 0.208], ["Ga", "2g", 0, 0, 0.4019]], "relaxed_in": "r²SCAN", "starting_structure": "a calculated one from the Alexandria database"}, "values": {"sites": {"W": {"Vzz_1e21_V_per_m2": 14.9, "asymmetry": 0.0}, "Ru1": {"Vzz_1e21_V_per_m2": -0.96, "asymmetry": 0.0, "isotope": "101Ru", "quadrupole_coupling_size_MHz": 10.6, "highest_NQR_line_MHz": 3.19}, "Ru2": {"Vzz_1e21_V_per_m2": -1.36, "asymmetry": 0.0, "isotope": "101Ru", "quadrupole_coupling_size_MHz": 15.2, "highest_NQR_line_MHz": 4.55}, "Ru3": {"Vzz_1e21_V_per_m2": null}, "Ga1": {"Vzz_1e21_V_per_m2": -0.14, "asymmetry": 0.0, "Vzz_axis": "along c", "isotope": "69Ga", "quadrupole_coupling_size_MHz": 0.571, "highest_NQR_line_MHz": 0.286}, "Ga2": {"Vzz_1e21_V_per_m2": 0.01}}}, "ground_state": {"method": "r²SCAN", "program": "dft", "energy_above_hull_meV_per_atom": 48, "magnetic_order": "none"}, "notes_on_the_results": {"notes": ["In 10²¹ V/m², Vzz comes out as +0.25 (asymmetry 0.00) at Ru3. That isn't given as a value, since it changes much with the k-points.", "At Ga1, a coarser mesh of k-points changes the gradient by 10%.", "At Ga2, a coarser mesh of k-points changes the gradient by 502%.", "By Löwdin's projections, Ga1's p orbital along the axis of Vzz holds 0.78 electrons, and the two across it 0.73 each on average; Ga2's p orbital along the axis of Vzz holds 0.71 electrons, and the two across it 0.72 each on average. These counts move charge from anions to cations, so they compare only between sites with like neighbours, and to about 0.03 electron. In our tests an imbalance of under 0.2 electron followed the gradient poorly.", "At W, Ru1 and Ru2, a coarser mesh of k-points may change the gradient by up to a quarter, or by 0.04 × 10²¹ V/m² where it is small.", "At Ga2 the asymmetry comes out as 0.00, with Vzz along c, and 69Ga's coupling and highest NQR line as 0.032 and 0.016 MHz. Only Vzz is given as a value, and it shows only that the gradient is near zero, since in a metal so small a one may be mostly the k-mesh's noise."]}, "run_times": {"this_property": ["r²SCAN single point with electric field gradients (10 atoms, 2,888 k-points): 11 s on 16 vCPUs (AMD EPYC).", "r²SCAN single point with electric field gradients (10 atoms, 1,350 k-points): 46 s on 4 vCPUs (AMD EPYC).", "r²SCAN single point (10 atoms, 676 k-points): 24 s on 4 vCPUs (AMD EPYC).", "Together these used 7.6 vCPU-minutes."]}}